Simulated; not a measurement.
{"formula": "Ca2AgPuO6", "space_group": "C2/m", "property": "magnetic ground state among collinear orders", "method": {"name": "r²SCAN+U (U = 1 eV on Pu)", "program": "dft", "known_error": "Our tests don't give its error for the magnetic order of a compound of Np or Pu, and it can choose the wrong order, or give one to a crystal that really has none."}, "notes": ["The moments are spins alone, and a site's is that within a sphere whose radius is about 0.4 of its atom's shortest bond.", "A label such as O1 counts that element's sites, in the structure's order.", "The values with spin–orbit coupling rest on a further run, with no atom moved and the spins started along c. All the others leave it out. A small change in an actinide's spin doesn't show that the coupling matters little.", "The moments on plutonium are the spins alone, without the orbital moment, which opposes the spin and is usually as large or larger. The real moments on plutonium, and their order, may be quite different, or they may vanish."], "caution": "Some of these results are doubtful; see the notes after them.", "structure": {"cell": {"a": 10.488, "b": 5.754, "c": 5.685, "beta": 122.27}, "sites": [["Ag", "2a", 0, 0, 0], ["Ca", "4i", 0.2503, 0, 0.7042], ["Pu", "2d", 0, 0.5, 0.5], ["O", "4i", 0.3042, 0, 0.1521], ["O", "8j", 0.0838, 0.2581, 0.3534]], "relaxed_in": "r²SCAN+U (U = 1 eV on Pu)", "starting_structure": "a calculated one from the Alexandria database"}, "values": {"magnetic_order": "antiferromagnetic", "kind_of_order_is_decided_in_this_method": true, "net_moment_μB_per_formula_unit": 0.0, "site_moments_μB": {"Pu": [1.37, -1.37], "O1": [0.08, -0.08], "O2": [0.08, -0.08]}, "with_spin_orbit": {"sizes_of_spin_moments_μB": {"Pu": 1.2}}, "without_it_on_the_same_k_points": {"sizes_of_spin_moments_μB": {"Pu": 1.37}}, "list_of_orders": [{"order": "the ground state's order (spins opposed in all of the Pu–Pu pairs at 5.69 Å, all at 5.75 Å and half at 5.98 Å)", "energy_meV_per_magnetic_atom": -9.9}, {"order": "spins opposed in none of the Pu–Pu pairs at 5.69 Å, all at 5.75 Å and half at 5.98 Å", "energy_meV_per_magnetic_atom": -8.7}, {"order": "spins opposed in all of the Pu–Pu pairs at 5.69 Å, none at 5.75 Å and all at 5.98 Å", "energy_meV_per_magnetic_atom": -5.4}, {"order": "spins opposed in all of the Pu–Pu pairs at 5.69 Å, none at 5.75 Å and none at 5.98 Å", "energy_meV_per_magnetic_atom": -5.4}, {"order": "parallel spins", "energy_meV_per_magnetic_atom": 0}]}, "ground_state": {"method": "r²SCAN+U", "program": "dft", "energy_above_hull_meV_per_atom": 101}, "notes_on_the_results": {"notes": ["By their coarse meshes of k-points, the list's energies can be several meV off.", "Spins are opposed in all of the Pu–Pu pairs at 5.69 Å and in all at 5.75 Å. The spins form alternating (1 1 −1) layers, 4.0 Å apart.", "This is the lowest state found from seven collinear starts. The list's distances and energies, per Pu, are from rougher runs with fewer k-points, on the structure relaxed from parallel spins. With the two compared states relaxed and with the full k-points, this state lies 10.5 meV per Pu below parallel spins. The list leaves out further states, from −0.1 up.", "The electrons with a U may settle in several states, and this is the lowest that a search found in this cell."]}}